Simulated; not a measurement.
{"formula": "ScMn2", "space_group": "Cmcm", "property": "relaxed structure and ground state", "method": {"name": "revPBE", "program": "dft", "in_general": "The crystal is relaxed with density functional theory in a plane-wave PAW code, using revPBE, a GGA functional, with spin. DFT starts from a learned potential's guess (PET-MAD or PET-OMat) where that lies near the starting structure, and from the starting structure too where the guess goes far. A few collinear magnetic orders are tried wherever a moment survives, and the relaxation keeps the starting symmetry unless such an order lowers it. All this is at 0 K, for perfectly ordered crystals, without zero-point energy, spin–orbit coupling, a Hubbard U or long-range dispersion forces."}, "caution": "Some of these results are doubtful; see the notes after them.", "values": {"volume_Å3_per_atom": 14.95, "density_g_per_cm3": 5.73, "formation_energy_eV_per_atom": -0.126, "band_gap_eV": 0.0, "magnetic_order": "ferrimagnetic", "net_spin_moment_μB_per_formula_unit": 0.25, "largest_atomic_spin_moment_μB": 1.93}, "structure": {"cell": {"a": 5.14, "b": 8.552, "c": 8.164}, "sites": [["Sc", "8f", 0, 0.3321, 0.063], ["Mn", "4a", 0, 0, 0], ["Mn", "4c", 0, 0.8151, 0.25], ["Mn", "8g", 0.2494, 0.0786, 0.25]], "relaxed_in": "revPBE", "starting_structure": "a calculated one from the Materials Project", "before_relaxation": {"space_group": "P6_3/mmc", "cell": {"a": 5.342, "c": 8.235}, "sites": [["Sc", "4f", "1/3", "2/3", 0.0659], ["Mn", "2a", 0, 0, 0], ["Mn", "6h", 0.829, 0.658, 0.25]]}}, "notes_on_the_results": {"notes": ["Relaxed ScMn₂: space group Cmcm, 12 atoms in the primitive cell, 14.95 Å³ per atom, 5.73 g/cm³", "The crystal began in space group P6_3/mmc with 12 atoms in the primitive cell, and lost some of that symmetry.", "Neighbours: Sc has 12 Mn at 2.85 to 2.99 Å and 4 Sc (2 at 3.05 and 2 at 3.10 Å). Mn1 has 6 Mn (4 at 2.50 and 2 at 2.58 Å) and 6 Sc (2 at 2.89 and 4 at 2.99 Å) [icosahedron]. Mn2 has 6 Mn (2 at 2.40, 2 at 2.58 and 2 at 2.59 Å) and 6 Sc (2 at 2.85 and 4 at 2.99 Å) [icosahedron]. Mn3 has 6 Mn at 2.40 to 2.59 Å and 6 Sc (2 at 2.90, 2 at 2.94 and 2 at 2.96 Å) [icosahedron].", "DFT ends in this structure from the starting structure.", "Formation energy: −0.126 eV per atom, from hcp Sc (space group P6_3/mmc, ferromagnetic in revPBE, unlike the real metal) and α-Mn (space group I-43m, taken as ferrimagnetic, unlike the real metal).", "Magnetism: ferrimagnetic, with a net moment of 0.25 μB per formula unit (μ₀M = 0.065 T). Spins are opposed in all of the Mn2–Mn3 pairs at 2.40 Å and in all of the Mn1–Mn3 pairs at 2.50 Å. The moments within atomic spheres, whose radii are about 0.4 of each atom's shortest bond and so grow with it, are Mn1 −1.78, Mn2 −1.63, Mn3 1.93 μB.", "This is the lowest state found from 29 collinear starts. On the structure relaxed from parallel spins, rougher runs with fewer k-points give the states these energies in meV per Mn, by the share of Mn–Mn pairs that are opposed: 8/9 at 2.48 Å, none at 2.61 Å and none at 4.24 Å, −22; this order (2/3 at 2.48 Å, 2/3 at 2.61 Å and 2/3 at 4.24 Å), −10.6; 2/3 at 2.48 Å, 2/3 at 2.61 Å and 1/3 at 4.24 Å, −6.0; 2/3 at 2.48 Å, none at 2.61 Å and none at 4.24 Å, 0. With each relaxed and with the full k-points, this state lies 36 meV per Mn below the state that parallel spins led to. The order that is lowest in the list ends 5.9 meV per Mn above this one. Some spins of a parallel start turned over by themselves, so there is no relaxed parallel state to compare with. The list leaves out further states, from +0.9 up.", "By our own fit to the orders' energies, the Mn–Mn pairs at 2.48 Å favour opposed spins, yet this order has 1/3 of them parallel. So a non-collinear order, which this search leaves out, is likely to be lower.", "This order ends lower than in the list, after a relaxation that strains the crystal by up to 3.0% and shifts atoms by up to 0.12 Å.", "Band gap (revPBE): none, so it is a metal. The density of states at the Fermi level, averaged over about 0.1 eV, is 1.00 per eV per atom. Its spin polarisation is 16%, in favour of the minority spin."]}, "run_times": {"this_calculation": ["revPBE single point, 43 runs: from 5 s (12 atoms, 245 k-points, light settings) to 2.7 min (12 atoms, 245 k-points, spin-polarised, light settings) on 4 vCPUs, summing to 23 min.", "revPBE single point, 20 runs (spin-polarised): from 8 s (12 atoms, 245 k-points, light settings) to 73 s (12 atoms, 700 k-points) on 16 vCPUs (AMD EPYC), summing to 10 min.", "revPBE relaxation, 3 runs (12 atoms): from 10 s (320 k-points, 6 steps) to 14 s (100 k-points, spin-polarised, 5 steps) on 4 vCPUs (AMD EPYC), summing to 37 s.", "revPBE relaxation, 13 runs (spin-polarised): from 10 s (12 atoms, 320 k-points, 6 steps) to 4.5 min (12 atoms, 256 k-points, 6 steps) on 16 vCPUs, summing to 13 min.", "revPBE single point, 14 runs (12 atoms, spin-polarised): from 52 s to 3.6 min (both of those: 245 k-points, light settings) on 4 vCPUs, summing to 27 min.", "revPBE single point, 20 runs (spin-polarised, light settings): from 22 s (24 atoms, 120 k-points) to 5.0 min (12 atoms, 245 k-points) on 16 vCPUs (AMD EPYC), summing to 36 min.", "revPBE single point, with its SCF unconverged (12 atoms, 245 k-points, spin-polarised, light settings): 2.0 min on 4 vCPUs (AMD EPYC).", "revPBE single point with band energies (12 atoms, 700 k-points, bands at 219 k-points, spin-polarised): 21 s on 16 vCPUs (AMD EPYC).", "Together these used 19 vCPU-hours."]}}